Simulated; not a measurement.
{"formula": "C10H4Fe2O7S", "space_group": "P-1", "property": "electric field gradients and quadrupole couplings", "method": {"name": "r²SCAN+rVV10", "program": "dft", "known_error": "In our tests on 74 crystals, 83 quadrupole couplings of various elements lay typically 10% from the measured ones, and within 25% four times in five, though small ones can be far off."}, "notes": ["The gradients are for atoms at rest. Vzz is the tensor's principal value of largest size. A coupling is the size of eQVzz/h, for the isotope's tabulated quadrupole moment Q (Stone, IAEA, INDC(NDS)-0833, 2021). A site's number counts its element's sites in the structure's order.", "Our tests had no ²H. Where water or a CH₃, NH₃ or NH₄ group turns, a measured coupling is an average, and can be far smaller.", "The remaining notes are on the crystal's structure and ground state.", "In a crystal of molecules, the gap in r²SCAN+rVV10 was typically 35 to 45% narrower than by G₀W₀ in our tests."], "caution": "Some of these results are doubtful; see the notes after them.", "values": {"sites": {"Fe1": {"Vzz_1e21_V_per_m2": 5.93, "asymmetry": 0.99}, "Fe2": {"Vzz_1e21_V_per_m2": -7.18, "asymmetry": 0.43}, "H1": {"Vzz_1e21_V_per_m2": 2.71, "asymmetry": 0.04, "isotope": "2H", "quadrupole_coupling_size_MHz": 0.187, "highest_NQR_line_MHz": 0.142}, "H2": {"Vzz_1e21_V_per_m2": 2.8, "asymmetry": 0.04, "isotope": "2H", "quadrupole_coupling_size_MHz": 0.194, "highest_NQR_line_MHz": 0.147}, "H3": {"Vzz_1e21_V_per_m2": 2.78, "asymmetry": 0.04, "isotope": "2H", "quadrupole_coupling_size_MHz": 0.192, "highest_NQR_line_MHz": 0.146}, "H4": {"Vzz_1e21_V_per_m2": 2.77, "asymmetry": 0.01, "isotope": "2H", "quadrupole_coupling_size_MHz": 0.192, "highest_NQR_line_MHz": 0.144}, "C1": {"Vzz_1e21_V_per_m2": 3.61, "asymmetry": 0.82}, "C2": {"Vzz_1e21_V_per_m2": -6.54, "asymmetry": 0.13}, "C3": {"Vzz_1e21_V_per_m2": -6.86, "asymmetry": 0.1}, "C4": {"Vzz_1e21_V_per_m2": -6.74, "asymmetry": 0.04}, "C5": {"Vzz_1e21_V_per_m2": 2.81, "asymmetry": 0.43}, "C6": {"Vzz_1e21_V_per_m2": -6.6, "asymmetry": 0.07}, "C7": {"Vzz_1e21_V_per_m2": -6.56, "asymmetry": 0.03}, "C8": {"Vzz_1e21_V_per_m2": 1.26, "asymmetry": 0.08}, "C9": {"Vzz_1e21_V_per_m2": 4.27, "asymmetry": 0.19}, "C10": {"Vzz_1e21_V_per_m2": -6.73, "asymmetry": 0.06}, "O1": {"Vzz_1e21_V_per_m2": -2.11, "asymmetry": 0.5, "Vzz_axis": "towards a neighbouring C", "isotope": "17O", "quadrupole_coupling_size_MHz": 1.3, "highest_NQR_line_MHz": 0.374}, "O2": {"Vzz_1e21_V_per_m2": -13.8, "asymmetry": 0.12, "Vzz_axis": "at 88° to its shortest bond (to C)", "isotope": "17O", "quadrupole_coupling_size_MHz": 8.56, "highest_NQR_line_MHz": 2.56}, "O3": {"Vzz_1e21_V_per_m2": 2.03, "asymmetry": 0.29, "Vzz_axis": "at 89° to its shortest bond (to C)", "isotope": "17O", "quadrupole_coupling_size_MHz": 1.26, "highest_NQR_line_MHz": 0.371}, "O4": {"Vzz_1e21_V_per_m2": -2.0, "asymmetry": 0.19, "Vzz_axis": "towards a neighbouring C", "isotope": "17O", "quadrupole_coupling_size_MHz": 1.24, "highest_NQR_line_MHz": 0.368}, "O5": {"Vzz_1e21_V_per_m2": -1.27, "asymmetry": 0.87, "Vzz_axis": "at 16° to its shortest bond (to C)", "isotope": "17O", "quadrupole_coupling_size_MHz": 0.787, "highest_NQR_line_MHz": 0.213}, "O6": {"Vzz_1e21_V_per_m2": -1.38, "asymmetry": 0.61, "Vzz_axis": "towards a neighbouring C", "isotope": "17O", "quadrupole_coupling_size_MHz": 0.854, "highest_NQR_line_MHz": 0.241}, "O7": {"Vzz_1e21_V_per_m2": 1.23, "asymmetry": 0.83, "Vzz_axis": "at 90° to its shortest bond (to C)", "isotope": "17O", "quadrupole_coupling_size_MHz": 0.758, "highest_NQR_line_MHz": 0.206}, "S": {"Vzz_1e21_V_per_m2": -10.5, "asymmetry": 0.73, "isotope": "33S", "quadrupole_coupling_size_MHz": 17.6, "highest_NQR_line_MHz": 9.56}}}, "structure": {"cell": {"a": 6.545, "b": 6.696, "c": 15.482, "alpha": 86.47, "beta": 87.25, "gamma": 64.09}, "sites": [["Fe", "2i", 0.0963, 0.2882, 0.2927], ["Fe", "2i", 0.2256, 0.0594, 0.1589], ["H", "2i", 0.2406, -0.0213, 0.4842], ["H", "2i", 0.4006, 0.7083, 0.4489], ["H", "2i", 0.5141, -0.0955, 0.4344], ["H", "2i", 0.5412, -0.047, 0.2791], ["C", "2i", 0.0381, 0.9393, 0.3352], ["C", "2i", 0.032, 0.4875, 0.7831], ["C", "2i", 0.0532, 0.1978, 0.067], ["C", "2i", 0.0742, 0.6054, 0.613], ["C", "2i", 0.254, 0.9499, 0.3465], ["C", "2i", 0.3044, 0.3699, 0.3211], ["C", "2i", 0.3329, 0.7792, 0.1357], ["C", "2i", 0.3586, 0.8829, 0.4337], ["C", "2i", 0.3655, -0.0164, 0.2709], ["C", "2i", 0.4549, 0.0977, 0.1087], ["O", "2i", 0.0542, 0.7126, 0.9917], ["O", "2i", 0.0619, 0.1355, 0.6152], ["O", "2i", 0.1252, 0.3362, 0.829], ["O", "2i", 0.1742, 0.5414, 0.5502], ["O", "2i", 0.413, 0.5915, 0.1265], ["O", "2i", 0.3995, 0.8825, 0.9287], ["O", "2i", 0.4404, 0.4217, 0.3405], ["S", "2i", 0.0869, 0.8971, 0.7638]], "relaxed_in": "r²SCAN+rVV10", "starting_structure": "a measured one from the Crystallography Open Database"}, "ground_state": {"method": "r²SCAN+rVV10", "program": "dft", "energy_above_hull_meV_per_atom": 321, "magnetic_order": "none"}, "notes_on_the_results": {"notes": ["By Löwdin's projections, O1's p orbital along the axis of Vzz holds 1.58 electrons, and the two across it 1.47 each on average; O2's p orbital along the axis of Vzz holds 1.78 electrons, and the two across it 1.47 each on average; O3's p orbital along the axis of Vzz holds 1.47 electrons, and the two across it 1.54 each on average. These counts move charge from anions to cations, so they compare only between sites with like neighbours, and to about 0.03 electron. In our tests such counts followed large changes of a gradient, but not always those of about 10%.", "Where the asymmetry is near 1, Vzz's sign and axis say little.", "The remaining notes are on the crystal's structure and ground state.", "Its volume ends 10% smaller than in the measured structure from which it began. The calculation leaves out thermal and zero-point expansion."]}, "run_times": {"this_property": ["r²SCAN+rVV10 single point with electric field gradients (48 atoms, 72 k-points): 46 s on 16 vCPUs (Intel Xeon).", "r²SCAN+rVV10 single point (48 atoms, 72 k-points): 43 s on 16 vCPUs (AMD EPYC).", "Together these used 24 vCPU-minutes."]}}